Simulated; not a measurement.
{"formula": "PbZrO3", "space_group": "Pbam", "property": "a dopant's or impurity's charge states, levels and formation energy", "of": {"defect": "As on Pb's site", "site": ["Pb", "4h", 0.1936, 0.1242, 0.5]}, "series": ["Guests on Pb's site in PbZrO3 (Pbam)", "As on Pb's site in different crystals"], "results": {"r²SCAN": {"method": {"name": "r²SCAN supercell at one k-point, searched from several starting structures in PBEsol, corrected for its size, and set against HSE06's band edges, with the energies of the states that are stable or nearly so from a larger supercell of 160 atoms", "program": "VASP 6.6.1 for the supercells and the alignment of the band edges, and our DFT code for the host's permittivities, gap in HSE06 and competing phases, with our own scripts for the search, the relaxations and the size correction", "known_error": "As it's run here, 16 levels of single donors were 0.12 eV from measured ones on average, or 39% of their mean depth. It gave no value for 4 more, which may be the harder ones. The tests of the method as it's run here weren't blind: the calculation, and our rules for which values count, were refined after results on those cases had been seen, though nothing was fitted to them. With earlier builds and no larger supercell, a blind test missed our pass mark on 20 donors, whose depths were 0.15 eV from measured ones on average (75% of the mean depth). Formation energies were checked only for 8 interstitial 3d metals in Si, and were 0.43 eV (16%) from measured ones on average, and mostly too low.", "formation_energies": "They are VASP's, all lowered by 0.03 eV, which is our DFT code's difference from it on single points at a charge of +1, each with its own elements. That is because VASP's PAW files here are lighter."}, "values": {"host_band_gap_in_HSE06_eV": 3.85, "stable_charges": [3, 1, 0, -3], "further_charges_may_be_stable": true, "transition_levels": [{"charges": "+3/+1", "above_valence_band_eV": 0.46, "below_conduction_band_eV": 3.4}, {"charges": "+1/0", "rests_on": "the carrier's orbital in the distorted cell without it, which avoids self-interaction", "above_valence_band_eV": 2.81, "below_conduction_band_eV": 1.05, "kind": "electron localised at the defect"}, {"charges": "0/-3", "rests_on": "the carrier's orbital in the distorted cell without it, which avoids self-interaction", "above_valence_band_eV": 3.02, "below_conduction_band_eV": 0.84}], "formation_energy_with_fermi_level_at_valence_band_top_eV": {"+3": -2.17, "+1": -1.25, "0": 1.55, "-1": 4.99, "-2": 8.31, "-3": 10.6}, "formation_energy_with_fermi_level_in_mid_gap_eV": 0.67, "growth_for_these_energies": {"favours_the_defect": "most", "chemical_potentials_from_elements_at_0_K_eV": {"As": -0.07, "Pb": -0.14}, "in_equilibrium_with": ["the phases into which the crystal would decompose, in its place", "solid Pb₃As₂ from Alexandria", "solid PbO from the Materials Project", "solid Pb₂As₂O₅ from the Materials Project"]}, "unpaired_electrons": {"+3": 0, "+1": 0, "0": 1, "-3": 0}, "capture_of_a_carrier": {"charge_before": 0, "captures": "hole", "zero_phonon_line_eV": 2.81, "relaxation_energy_eV": 1.75, "mean_phonon_energy_meV": 33, "huang_rhys_factor": 53.8, "classical_barrier_to_nonradiative_capture_eV": 0.16, "emission_peak_if_radiative_eV": 1.06, "emission_width_at_300_K_eV": 0.75}}, "bader_charges": {"method": "Bader's partition of r²SCAN's density in our DFT code, on VASP's structures and spins, in units of e. They are usually much smaller than formal charges.", "by_the_cell's_charge": {"+3": {"guest": 1.8, "atom_that_it_replaces": 1.38, "nearest_neighbours": [{"element": "O", "count": 3, "mean_charge": -1.33, "in_the_perfect_crystal": -1.35}]}, "+1": {"guest": 1.78, "atom_that_it_replaces": 1.38, "nearest_neighbours": [{"element": "O", "count": 3, "mean_charge": -1.33, "in_the_perfect_crystal": -1.35}]}, "−3": {"guest": -0.32, "atom_that_it_replaces": 1.38, "nearest_neighbours": [{"element": "O", "count": 2, "mean_charge": -1.32, "in_the_perfect_crystal": -1.35}]}}}, "second_code": {"method": "Our DFT code repeated the stable states in r²SCAN as single points on VASP's structures and spins, with its own PAW files and its own energies of the elements. It then searched each for a lower electronic state, with the spin free and the atoms held. The structures, the band edges, any change in a larger supercell and any hydrogen-like estimate are taken from the first calculation, so those aren't checked. For a localised carrier only the closed shell at its structure was repeated, since its energy is taken from that.", "levels_above_valence_band": {"(+3/+1)": {"VASP_eV": 0.46, "dft_eV": 0.49, "difference_as_percent_of_the_gap": 0.7}, "(+1/0)": {"VASP_eV": 2.81, "dft_eV": 2.85, "difference_as_percent_of_the_gap": 0.9}, "(0/−3)": {"VASP_eV": 3.02, "dft_eV": 3.01, "difference_as_percent_of_the_gap": -0.1}}, "formation_energy_from_the_elements_in_mid_gap": {"VASP_eV": 0.78, "dft_eV": 0.75, "difference_as_percent": -4.0}, "search_by_charge": {"+3": "It found no state more than 0.05 eV lower.", "+1": "It found no state more than 0.05 eV lower.", "−3": "It found no state more than 0.05 eV lower."}}}, "HSE06": {"method": {"name": "HSE06 supercell at one k-point, with the atoms relaxed from where r²SCAN left them after a search in PBEsol, and corrected for its size, with r²SCAN's changes of energy in a larger supercell of 160 atoms", "program": "Our DFT code, after the semilocal runs in VASP 6.6.1, with our own scripts for the search, the relaxations and the size correction", "known_error": "As it's run here, 19 levels of single donors were 0.10 eV from measured ones on average, or 32% of their mean depth. It gave no value for 1 more, which may be the harder ones. The tests of the method as it's run here weren't blind: the calculation, and our rules for which values count, were refined after results on those cases had been seen, though nothing was fitted to them. With an earlier build of VASP, no larger supercell and the atoms held, a blind test missed our pass mark on 20 donors, whose depths were 0.13 eV from measured ones on average (59% of the mean depth)."}, "values": {"host_band_gap_eV": 3.93, "stable_charges": [3, 1, -3], "further_charges_may_be_stable": true, "transition_levels": [{"charges": "+3/+1", "above_valence_band_eV": 0.42, "below_conduction_band_eV": 3.51}, {"charges": "+1/-3", "above_valence_band_eV": 2.99, "below_conduction_band_eV": 0.94}]}}, "DD-RSH-CAM": {"method": {"name": "DD-RSH-CAM supercell at one k-point, with the atoms relaxed from where r²SCAN left them after a search in PBEsol, and corrected for its size, with r²SCAN's changes of energy in a larger supercell of 160 atoms", "program": "Our DFT code, after the semilocal runs in VASP 6.6.1, with our own scripts for the search, the relaxations and the size correction", "known_error": "As it's run here, 20 levels of single donors were 0.15 eV from measured ones on average, or 50% of their mean depth, and mostly too deep. The tests of the method as it's run here weren't blind: the calculation, and our rules for which values count, were refined after results on those cases had been seen, though nothing was fitted to them. With an earlier build of VASP, no larger supercell and the atoms held, a blind test missed our pass mark on 17 donors, whose depths were 0.19 eV from measured ones on average (79% of the mean depth)."}, "values": {"stable_charges": null, "transition_levels": null}}}, "agreement": "The functionals r²SCAN and HSE06 agree that this defect can turn positive (a donor level) or negative (an acceptor level), but not on its charges: in r²SCAN it is stable at a charge of +3, +1, 0 and −3; in HSE06 at +3, +1 and −3. A level counts here however deep it is, and needn't dope the crystal. Further charges may be stable in each. The defect has no settled list of charges in DD-RSH-CAM. The one level that can be compared is (+3/+1): r²SCAN and HSE06 put it 12% and 11% of the way up their gaps, and differ by 1% of the gap. Levels that aren't settled in DD-RSH-CAM are left out of this comparison, and may differ more. These results aren't independent: the hybrids start from r²SCAN's structures and spins, or from each other's, and try no other charge, and r²SCAN takes HSE06's band edges.", "formation_energy_from_the_elements_in_mid_gap": {"about": "The guest comes from its element at 0 K, and any atom that it replaces returns to its own, so no compound limits their chemical potentials. The Fermi level is in the middle of HSE06's gap, and each method has its own lowest charge there. The elements have r²SCAN's structures and magnetic orders in each method, but for weak moments and moves worth under 0.05 eV, and any change that r²SCAN found in a larger supercell is added in each. Unless it's noted otherwise, the r²SCAN and rev-vdW-DF2 values are VASP's, shifted by our DFT code's difference from it on single points in r²SCAN. The HSE06 value comes from the same code and supercells as its levels, with no dispersion forces. The rev-vdW-DF2 value comes from single points in VASP on r²SCAN's structures and spins, at each charge within 0.5 eV of the lowest in r²SCAN. HSE06's and rev-vdW-DF2's formation energies haven't been checked against measurements.", "r²SCAN": {"program": "VASP, shifted towards our DFT code", "charge": 1, "energy_eV": 0.75}, "HSE06": {"program": "our DFT code", "charge": 1, "energy_eV": 0.41, "by_charge_with_fermi_level_at_valence_band_top_eV": {"+3": -2.38, "+1": -1.55, "−3": 10.4}}, "rev-vdW-DF2": {"program": "VASP, shifted towards our DFT code", "charge": 1, "energy_eV": 0.78}, "agreement": {"on_the_sign": "they agree", "spread_eV": 0.37, "spread_as_percent_of_the_mean_size": 57}}, "explaining_quantities": {"about": "These are for the first supercell, and the charges that came out stable, except those whose energy is only an estimate. Each functional relaxes from the last one's structure, and stops once it's predicted to gain under 8 meV more (16 in r²SCAN, after its first step), so distances may be a few hundredths of an Å off its own minimum, or still the last one's. One k-point can split bonds that should be equal, by as much as 6% for a soft centre in a narrow gap, and so a splitting of that size doesn't show a real distortion. A guest's move off its site may be false too. Orbitals are Kohn–Sham ones at the supercell's one k-point, which misses the band edges, and count from that functional's own valence-band top with no correction for the cell's charge, so they aren't transition levels. The nearest atoms needn't all be bonded.", "host_band_edges_on_r²SCAN's_structure_with_the_mean_potentials_aligned": {"r²SCAN": {"valence_band_top_eV": 0.0, "conduction_band_bottom_eV": 3.27}, "HSE06": {"valence_band_top_eV": -0.44, "conduction_band_bottom_eV": 3.41}}, "host_static_permittivity_in_r²SCAN_principal_values": [45.6, 101.4, 156.6], "r²SCAN": {"moments_and_shares": "within VASP's atomic spheres", "nearest_atoms_of_the_replaced_atom_Å": {"O": [2.51, 2.51, 2.51, 2.65, 2.83, 2.83, 3.01, 3.01]}, "by_charge": {"+3": {"nearest_atoms_Å": {"O": [1.81, 1.82, 1.84, 2.93, 3.04, 3.08], "Zr": [3.09, 3.13]}, "guest_off_its_site_Å": 0.57, "largest_move_of_a_host_atom_Å": 0.62, "the_cell's_moment_μB": 0, "highest_filled_orbital": {"eV": -0.2, "percent_on_the_guest": 2}, "lowest_empty_orbital": {"eV": 1.24, "percent_on_the_guest": 0}}, "+1": {"nearest_atoms_Å": {"O": [1.82, 1.82, 1.84, 2.99, 2.99, 3.14], "Zr": [3.09, 3.09]}, "guest_off_its_site_Å": 0.59, "largest_move_of_a_host_atom_Å": 0.35, "the_cell's_moment_μB": 0, "highest_filled_orbital": {"eV": -0.26, "percent_on_the_guest": 0}, "lowest_empty_orbital": {"eV": 3.86, "percent_on_the_guest": 2}}, "0": {"nearest_atoms_Å": {"O": [1.83, 1.83, 2.87, 3.01, 3.17, 3.18, 3.19, 3.22]}, "guest_off_its_site_Å": 0.41, "largest_move_of_a_host_atom_Å": 0.42, "percent_of_the_trapped_carrier_on_the_guest": 58}, "-3": {"nearest_atoms_Å": {"O": [2.06, 2.36, 3.05], "Pb": [2.89], "Zr": [2.91, 2.91, 2.98, 3.02]}, "guest_off_its_site_Å": 1.18, "largest_move_of_a_host_atom_Å": 0.9, "the_cell's_moment_μB": 0, "highest_filled_orbital": {"eV": 1.27, "percent_on_the_guest": 35}, "lowest_empty_orbital": {"eV": 3.73, "percent_on_the_guest": 8}}}}, "HSE06": {"moments_and_shares": "Hirshfeld's and Voronoi's, in our DFT code", "nearest_atoms_of_the_replaced_atom_Å": {"O": [2.46, 2.5, 2.5, 2.69, 2.81, 2.81, 3.04, 3.04]}, "by_charge": {"+3": {"nearest_atoms_Å": {"O": [1.8, 1.82, 1.83, 2.94, 3.05, 3.13], "Zr": [3.07, 3.12]}, "guest_off_its_site_Å": 0.57, "largest_move_of_a_host_atom_Å": 0.66, "the_cell's_moment_μB": 0, "highest_filled_orbital": {"eV": -0.25, "percent_on_the_guest": 2}, "lowest_empty_orbital": {"eV": 2.16, "percent_on_the_guest": 0}}, "+1": {"nearest_atoms_Å": {"O": [1.82, 1.82, 1.84, 2.99, 2.99, 3.17], "Zr": [3.08, 3.08]}, "guest_off_its_site_Å": 0.59, "largest_move_of_a_host_atom_Å": 0.34, "the_cell's_moment_μB": 0, "highest_filled_orbital": {"eV": -0.33, "percent_on_the_guest": 0}, "lowest_empty_orbital": {"eV": 4.52, "percent_on_the_guest": 1}}, "-3": {"nearest_atoms_Å": {"O": [2.03, 2.44, 3.01], "Pb": [2.83], "Zr": [2.88, 2.89, 3.0, 3.01]}, "guest_off_its_site_Å": 1.21, "largest_move_of_a_host_atom_Å": 0.87, "the_cell's_moment_μB": 0, "highest_filled_orbital": {"eV": 1.36, "percent_on_the_guest": 41}, "lowest_empty_orbital": {"eV": 4.39, "percent_on_the_guest": 10}}}}}, "structure": {"host": {"relaxed_in": "r²SCAN", "relaxed_by": "our DFT code", "cell": {"a": 5.916, "b": 11.826, "c": 8.22}, "sites": [["Pb", "4g", 0.2027, 0.1301, 0], ["Pb", "4h", 0.1936, 0.1242, 0.5], ["Zr", "8i", 0.2397, 0.3762, 0.2504], ["O", "4e", 0, 0, 0.2963], ["O", "4f", 0, 0.5, 0.2687], ["O", "4g", 0.1987, 0.9032, 0], ["O", "4h", 0.2235, 0.8446, 0.5], ["O", "8i", 0.0328, 0.2382, 0.2205]], "starting_structure": "a measured one from the Crystallography Open Database"}, "defect_in_r²SCAN": {"supercell_vectors_Å": [[-5.916, 0.0, 8.22], [5.916, 0.0, 8.22], [0.0, 11.826, 0.0]], "the_16_nearest_atoms_from_the_guest_by_charge_Å": {"+3": [["O", -0.5, -1.12, 1.33], ["O", -0.44, -1.1, -1.39], ["O", -1.73, 0.62, -0.03], ["O", -0.54, 1.67, 2.35], ["O", -0.6, 1.75, -2.41], ["O", 0.98, 2.92, -0.04], ["Zr", -2.24, 0.34, 2.1], ["Zr", -2.23, 0.34, -2.17], ["O", 2.33, -1.25, 1.85], ["O", 2.44, -1.38, -1.92], ["Pb", -2.06, -2.8, -0.12], ["Zr", 0.91, -2.74, 2.02], ["Zr", 0.88, -2.71, -2.12], ["O", 0.79, -3.56, -0.01], ["Zr", 0.69, 3.24, 1.97], ["Zr", 0.8, 3.17, -2.04]], "+1": [["O", -0.48, -1.04, -1.41], ["O", -0.48, -1.04, 1.41], ["O", -1.72, 0.65, 0.0], ["O", -0.53, 1.67, -2.42], ["O", -0.53, 1.67, 2.42], ["Zr", -2.2, 0.31, 2.15], ["Zr", -2.2, 0.31, -2.15], ["O", 0.99, 2.98, 0.0], ["O", 0.73, -3.1, 0.0], ["O", 2.43, -1.32, -1.96], ["O", 2.43, -1.32, 1.96], ["Pb", -1.86, -2.9, 0.0], ["Zr", 0.95, -2.72, -2.03], ["Zr", 0.95, -2.72, 2.03], ["O", 2.48, 1.85, 2.32], ["O", 2.48, 1.85, -2.32]], "0": [["O", -0.82, -0.85, -1.39], ["O", -0.82, -0.85, 1.39], ["O", -2.76, 0.78, 0.0], ["O", 0.34, -2.99, 0.0], ["O", 2.08, -1.25, -2.04], ["O", 2.08, -1.26, 2.04], ["O", 0.62, 3.13, 0.0], ["O", -1.01, 1.88, -2.41], ["O", -1.02, 1.88, 2.41], ["Zr", -2.6, 0.46, 2.02], ["Zr", -2.6, 0.46, -2.02], ["Zr", 0.54, -2.61, -2.03], ["Zr", 0.54, -2.61, 2.03], ["Pb", -2.27, -2.73, 0.0], ["O", 3.56, 0.69, 0.0], ["O", 2.01, 1.91, 2.35]], "-3": [["O", -0.26, -0.27, 2.02], ["O", -0.31, -0.35, -2.31], ["Pb", -2.03, -2.06, -0.04], ["Zr", 1.06, -1.96, -1.87], ["Zr", -1.99, 1.0, -1.87], ["Zr", -2.0, 1.04, 1.95], ["Zr", 1.07, -2.0, 2.0], ["O", 1.63, -2.58, 0.06], ["O", -2.7, 1.55, 0.04], ["O", -0.55, 2.55, -2.21], ["O", -0.58, 2.55, 2.34], ["O", 2.68, -0.7, 2.16], ["O", 2.75, -0.78, -2.07], ["O", -0.69, -3.23, -1.9], ["O", -3.24, -0.66, -1.9], ["O", -0.67, -3.24, 2.01]]}}}, "notes": {"on all the methods": ["The perfect crystal gains by a distortion that a defect or a carrier set off in another calculation, so it is probably unstable at 0 K. These numbers count from the undistorted form, and a state whose cell has taken up that distortion comes out too low.", "Charges from +3 to −3 were calculated, in a supercell of 80 atoms whose images lie 10.1 Å apart. There, at one mean-value k-point, away from Γ, VASP relaxed 177 defect structures with PBEsol, and then, with r²SCAN, the best at each charge that the defect held. A relaxation stops, often at its first step in the second functional, once it is predicted to gain under 4 meV more in the first or 8 meV in the second (16 after its first step), and that gain is counted. One that runs out of steps may have up to 50 meV left. The size correction (after Kumagai and Oba) uses a static permittivity of 46 to 157 by axis. Of the structures in PBEsol, 60 began from random distortions on the reported site, at charges of +3, +1, 0, −1 and −3, and 13 of these came to no usable end. Where PBEsol left other forms near the best there, the lowest few were relaxed in r²SCAN too. Last, 18 in PBEsol began from the best structure of a nearby charge, which led to a lower state at a charge of −2. That stage, with its finds carried to nearby charges, lowered the first supercell's own state by 0.21 eV at +3, 0.09 eV at −1, 0.31 eV at −2 and 0.14 eV at −3. Since the first supercell's size can decide between close structures, two more of them, at a charge of −3, were relaxed in r²SCAN in a larger one too. No clearly lower state came of that. Each of two sites of Pb had its own search through the charges. The numbers here are for the site Pb2, on which the defect costs least in r²SCAN, to within 0.05 eV, at a charge of 0.", "An element's sites are numbered in the order in which the structure lists them.", "Every value leaves out spin–orbit coupling, which in r²SCAN narrows the host's gap by 0.29 eV (9%).", "The host was relaxed with its symmetry kept. On a coarser k-mesh that both codes took, VASP's gap with the supercell's PAW files differs from our DFT code's in HSE06 by +0.016 eV (+0.4%), and in DD-RSH-CAM by +0.048 eV (+1.1%). The conduction-band bottom is set by our DFT code's gap, so depths below it from VASP's cells would change by as much against VASP's own.", "DD-RSH-CAM's share of exact exchange comes from the electronic permittivity in r²SCAN, and wasn't made self-consistent. Fitted to the screening in the random-phase approximation on r²SCAN's bands, its inverse range is 1.36 Å⁻¹.", "The search can still miss a lower structure. In 91 settled defects of a random sample, twelve further random starting structures at each charge that they held lowered the least energy at some Fermi level by over 0.1 eV in 11, in r²SCAN's first supercell. The median of those falls was 0.4 eV (17% of the gap), and the largest 1.9 eV. Counting unstable charges too, 27 of 424 states fell by over 0.1 eV. This record's values include no such further random structures.", "At a charge of +3, −1, −2 and −3, the search's last stage replaced its earlier state, for a gain of under 0.5 eV. That earlier state could still be the lower in a larger supercell or a hybrid.", "To scale any error here, 0.1 eV is 2.6% of this crystal's gap in HSE06. The tests and other runs of ours that the methods' notes cite mostly used earlier builds of the programs."], "on r²SCAN": ["Aligned by the mean electrostatic potential, HSE06's valence-band top lies 0.45 eV below r²SCAN's, and its conduction-band bottom 0.14 eV above r²SCAN's, whose gap is 3.27 eV with the supercell's settings. Unless it is said below, a deep level stays put while those edges move, so its depth changes by that edge's shift.", "With r²SCAN, VASP also relaxed the states that are stable or nearly so in a larger supercell, of 160 atoms whose images lie 14.4 Å apart, and corrected them likewise. That changed their energies by +0.10 eV at +3, +0.15 eV at +2, +0.02 eV at +1, +0.08 eV at 0 with the electron trapped, +0.26 eV at −1, +0.29 eV at −2 and +0.07 eV at −3. The results include those changes, while the structures and the relaxation that follows a capture are the first cell's. Any other charge takes the change of the nearest one that was repeated without a trapped carrier. Counting from the valence-band top, the first cell alone gave (+3/+1) at 0.50 eV; (+1/0) at 2.75 eV; (0/−3) at 3.02 eV.", "The level (+3/+1) takes more than one electron at once (negative U), and there the charge +2 lies 0.84 eV higher. At the level (+1/0) the electron is localised on a single As (one with 3 O neighbours). Its energy is taken from the orbital that it fills, in the distorted cell with that orbital empty, since r²SCAN would spread it out, and moves with the conduction-band bottom from r²SCAN to HSE06. The level (0/−3) takes more than one electron at once (negative U), and there the charge −1 lies 0.42 eV higher and −2 lies 0.73 eV higher.", "At a charge of +1, it has 5 O at 1.82 to 2.99 Å, where Pb had 8 O at 2.49 to 3.01 Å (of which 3 O are now 3.14 to 3.39 Å away), and lies 0.6 Å off the site. At a charge of +3, it has 4 O at 1.81 to 2.93 Å, where Pb had 8 O at 2.49 to 3.01 Å (of which 4 O are now 3.04 to 3.40 Å away), and lies 0.6 Å off the site. At a charge of −3, it has 2 O at 2.06 to 2.36 Å, where Pb had 8 O at 2.49 to 3.01 Å (of which 6 O are now 3.11 to 3.89 Å away), and lies 1.2 Å off the site, and 3 O atoms have moved 0.7 to 0.9 Å off their sites. At a charge of 0 the defect has the localised electron. 58% of its orbital is on one As, with 20% in all on three O nearby. The As's 3 bonds to O, of 1.82 Å, lengthen by between 0.01 and 1.04 Å. The As moves 0.60 Å relative to those neighbours. A bond breaks between one As and one O, which part from 1.84 to 2.87 Å.", "At a charge of −1 it or the atoms near it can rearrange, but the best such structure that was found misses being stable by 0.42 eV where it comes nearest: it has 2 O at 1.91 Å, where Pb had 8 O at 2.49 to 3.01 Å (of which 6 O are now 3.04 to 3.52 Å away), and lies 0.4 Å off the site, and one O atom has moved 1.1 Å away from the defect's site.", "These energies put the crystal 34 meV per atom above its competing phases of other formulas, so it is taken as level with them, which narrows the chemical potentials' range or fixes them.", "At a charge of 0 the defect can capture a hole from the valence-band top, which frees 2.81 eV. The atoms then move, by 6.1 amu^½ Å in mass-weighted distance, and give 1.75 eV to phonons, so the emission peaks at 1.06 eV. Of that relaxation, 0.29 eV is the correction for the cell's size, mostly for the ions' polarisation beyond it. The motion and its forces are only those within the cell. By the forces that set off that motion, the phonons' mean energy is 33 meV, and so the Huang–Rhys factor is 54. That makes the band 0.56 eV wide at half its height in the cold, and 0.75 eV at 300 K. The two states' parabolas cross 0.16 eV up, which is the classical barrier to capture without light. Any error in HSE06's gap passes into these energies. Stiff modes rule the phonons' mean energy, so the Huang–Rhys factor is a lower bound. The hole is taken from its band's edge, though by this method it first traps itself in this crystal, by perhaps 0.29 eV, which would lower the zero-phonon line by as much. In our tests of an earlier version of this method in GaN, emission peaks were 0.15 to 0.9 eV too low, or 4 to 26% of its gap.", "The search stops at a charge of −3, though the defect may have room for more electrons. So a level may be missing, and the formation energy too high where the Fermi level is high. Runs beyond it were made, but some didn't settle or moved atoms too far out for this cell.", "The levels on the other site are only for information, and are from r²SCAN's energies in the first supercell, counted from HSE06's valence-band top. On Pb1 it costs 0.02 eV less in mid-gap, and has (+3/+1) at 0.22 eV; (+1/0) at 2.85 eV; (0/−3) at 3.07 eV.", "These numbers aren't settled, and are only for information. With the Fermi level at the valence-band top, the formation energy came out at −0.87 eV at a charge of +2.", "O₂ is taken as no richer than at 1000 K and 1 bar, and all else is at 0 K. With the Fermi level less than 1.25 eV above the valence-band top, or less than 0.32 eV below the conduction-band bottom, its energy is below zero, so it would form until it had pushed the Fermi level back.", "In such a compound of Pb, HSE06's gap may be too wide as well as too narrow, and the levels' depths err with it. The edges' error also passes into the formation energies of charged states, and of those with a shallow or localised carrier.", "The chemical potentials rest on energies at 0 K in r²SCAN, by our DFT code, of the elements, the host and any competing phases, each relaxed within its symmetry and searched for lower magnetic states in small cells. Those phases were picked from lists of known and predicted crystals by earlier calculations and learned potentials' estimates, so one may have been missed. Unmeasured cells that seem to be only the host with a little of the guest weren't counted.", "The potentials depend on a compound of which our lists have no measured structure. If it isn't really so stable, the defect would usually cost less.", "Between the charges +3 and +1 this As's Bader charge changes by only 0.02 e, so the carriers that make that difference probably lie mostly on the host's atoms.", "Only the nearest neighbours are listed, so longer bonds may be left out."], "on HSE06": ["Our DFT code then relaxed the perfect cell and eight of the defect's structures in HSE06, on the same lattice. The perfect cell's atoms moved by up to 0.05 Å, which gained 0.08 eV, and the defect's structures were given the same moves beforehand. The valence-band top and the gap of 3.92 eV are HSE06's by our DFT code for the crystal's own cell, whose atoms were relaxed likewise, but on a k-mesh and with its symmetry kept. That widened the gap by 0.07 eV.", "At each structure's end our DFT code searched for a lower electronic state, with the net spin free. The atoms were held in that search, so it can miss a state that is lower only once they have moved. For the states that count it found none more than 0.03 eV lower.", "With r²SCAN, VASP also relaxed the states that are stable or nearly so in a larger supercell, of 160 atoms whose images lie 14.4 Å apart, and corrected them likewise. That changed their energies by +0.10 eV at +3, +0.15 eV at +2, +0.02 eV at +1, +0.08 eV at 0, +0.26 eV at −1, +0.29 eV at −2 and +0.07 eV at −3. HSE06 wasn't run in that cell, and its energies at those charges are given the same changes. Any other charge takes the change of the nearest one that was repeated without a trapped carrier. Where its own electron is spread and not trapped, that state takes the change of the one without it.", "As the Fermi level rises through the gap, the defect's charge goes from +3 to +1, then −3. (+3/+1) lies 0.42 eV above the valence-band top and 3.51 eV below the conduction-band bottom. It takes more than one electron at once (negative U), and there the charge +2 lies 0.47 eV higher. (+1/−3) lies 2.99 eV above the valence-band top and 0.94 eV below the conduction-band bottom. It takes more than one electron at once (negative U), and there the charge 0 lies 0.46 eV higher, −1 lies 0.58 eV higher and −2 lies 0.80 eV higher.", "Counting from the valence-band top, the study from r²SCAN's energies, in HSE06's gap of 3.85 eV on r²SCAN's structure, has (+3/+1) at 0.46 eV; (+1/0) at 2.81 eV; (0/−3) at 3.02 eV. That study's energy at a charge of 0 isn't plain r²SCAN's, whose self-interaction tends to spread a carrier. The trapped electron's energy is taken from its orbital, as calculated in the same structure without that carrier.", "At a charge of +1, it has 5 O at 1.82 to 2.99 Å, where Pb had 6 O at 2.45 to 2.80 Å (of which 1 O is now 3.21 Å away), and lies 0.6 Å off the site. At a charge of +3, it has 4 O at 1.80 to 2.94 Å, where Pb had 6 O at 2.45 to 2.80 Å (of which 2 O are now 3.05 to 3.13 Å away), and lies 0.6 Å off the site. At a charge of −3, it has 2 O at 2.03 to 2.44 Å, where Pb had 6 O at 2.45 to 2.80 Å (of which 4 O are now 3.08 to 3.98 Å away), and lies 1.2 Å off the site, and 2 O atoms have moved 0.9 Å off their sites.", "At a charge of −1 it can rearrange, but the best such structure that was found misses being stable by 0.58 eV where it comes nearest: it has 2 O at 1.90 Å, where Pb had 6 O at 2.45 to 2.80 Å (of which 4 O are now 3.03 to 3.11 Å away), and lies 0.4 Å off the site, and one O atom has moved 1.1 Å away from the defect's site.", "The defect's own relaxation in HSE06 gained 0.08 eV at +3, 0.07 eV at +2, 0.03 eV at +1, 0.03 eV at 0, 0.07 eV at −1, 0.19 eV at −2 and 0.25 eV at −3. With self-interaction taken out, the study in r²SCAN traps an electron 1.05 eV from the conduction-band bottom, at a charge of 0. Methods can differ by half an eV or more on such a carrier, even on one structure.", "The following capture's numbers are only for information, and aren't settled, since one of its two states isn't counted as stable. At a charge of +3 the defect can capture an electron from the conduction-band bottom, which frees 3.03 eV. The atoms then move, by 13.7 amu^½ Å in mass-weighted distance, and give 1.30 eV to phonons, so the emission peaks at 1.73 eV. Of that relaxation, 0.10 eV is the correction for the cell's size, mostly for the ions' polarisation beyond it. The motion and its forces are only those within the cell. By the forces that set off that motion, the phonons' mean energy is 52 meV, and so the Huang–Rhys factor is 25. That makes the band 0.61 eV wide at half its height in the cold, and 0.70 eV at 300 K. The two states' parabolas cross 0.58 eV up, which is the classical barrier to capture without light. Any error in HSE06's gap passes into these energies. This capture is at the level (+3/+2), 0.89 eV above the valence-band top and 3.03 eV below the conduction-band bottom. That isn't among the levels above, since the state at a charge of +2 misses being stable by 0.47 eV where it comes nearest. In that state, with one unpaired electron and 84% of the atoms' spin on one Pb and three O, it has 3 O at 1.79 to 1.84 Å, where Pb had 6 O at 2.45 to 2.80 Å (of which 4 O are now 3.18 to 3.71 Å away), and lies 0.9 Å off the site, and one O atom has moved 0.7 Å towards the defect's site.", "The search stops at a charge of −3, though the defect may have room for more electrons. So a level may be missing where the Fermi level is high. Runs beyond it were made, but some didn't settle or moved atoms too far out for this cell.", "The levels on the other site are only for information, and are from r²SCAN's energies in the first supercell, counted from HSE06's valence-band top. On Pb1 it costs 0.02 eV less in mid-gap, and has (+3/+1) at 0.22 eV; (+1/0) at 2.85 eV; (0/−3) at 3.07 eV.", "In such a compound of Pb, HSE06's gap may be too wide as well as too narrow, and the levels' depths err with it.", "Only the nearest neighbours are listed, so longer bonds may be left out."], "on DD-RSH-CAM": ["Our DFT code then relaxed the perfect cell and eight of the defect's structures in DD-RSH-CAM, on the same lattice. The perfect cell's atoms moved by up to 0.17 Å, which gained 0.35 eV, and the defect's structures were given the same moves beforehand. The valence-band top and the gap of 4.42 eV are DD-RSH-CAM's by our DFT code for the crystal's own cell, whose atoms were relaxed likewise, but on a k-mesh and with its symmetry kept. That widened the gap by 0.08 eV. DD-RSH-CAM's share of exact exchange falls from 100% at short range to 18% at long range, which is the inverse of the crystal's electronic permittivity, and is half way between at 0.4 Å. Where a band edge is made of d levels whose shell isn't full, DD-RSH-CAM's gap can be far too wide: by 1 to 3 eV in the monoxides from MnO to NiO (Liu et al., 2020, J. Phys.: Condens. Matter 32, 015502). In our tests it is 0.7 eV too wide in TiO₂, whose shell is empty, and in LiCoO₂, whose cobalt has no moment, it is 6.5 eV where HSE06 gives 4.2.", "At each structure's end our DFT code searched for a lower electronic state, with the net spin free. The atoms were held in that search, so it can miss a state that is lower only once they have moved. For the states that count it found none more than 0.03 eV lower.", "With r²SCAN, VASP also relaxed the states that are stable or nearly so in a larger supercell, of 160 atoms whose images lie 14.4 Å apart, and corrected them likewise. That changed their energies by +0.10 eV at +3, +0.15 eV at +2, +0.02 eV at +1, +0.08 eV at 0, +0.26 eV at −1, +0.29 eV at −2 and +0.07 eV at −3. DD-RSH-CAM wasn't run in that cell, and its energies at those charges are given the same changes. Any other charge takes the change of the nearest one that was repeated without a trapped carrier. Where its own electron is spread and not trapped, that state takes the change of the one without it.", "Its levels in DD-RSH-CAM aren't settled, since not every run finished soundly.", "Counting from the valence-band top, the study from r²SCAN's energies, in HSE06's gap of 3.9 eV, has (+3/+1) at 0.46 eV; (+1/0) at 2.81 eV; (0/−3) at 3.02 eV. That puts (+3/+1) 3.40 eV, (+1/0) 1.05 eV and (0/−3) 0.84 eV below HSE06's conduction-band bottom. That study's energy at a charge of 0 isn't plain r²SCAN's, whose self-interaction tends to spread a carrier. The trapped electron's energy is taken from its orbital, as calculated in the same structure without that carrier.", "These further numbers aren't settled. A state at a charge of −2 isn't counted, since in the hybrid even the atoms far from the defect moved a long way. If it is counted, then by DD-RSH-CAM's own states, at +3, +2, +1, 0, −1, −2 and −3, (+3/+1) lies 0.70 eV above the valence-band top, (+1/−3) lies 1.09 eV below the conduction-band bottom, the metastable (+1/0) lies 0.43 eV below the conduction-band bottom and the uncounted state at a charge of −2 misses being stable by 0.91 eV."]}, "run_times": ["HSE06 single point, with a search for lower states, in our DFT code (80 atoms): 17 s on one H100.", "HSE06 relaxation, with a search for lower states, in our DFT code (80 atoms): 17 s on one H200.", "HSE06 band edges of the host in our DFT code (40 atoms): 43 s on 16 vCPUs (AMD EPYC).", "HSE06 relaxation of the host's own cell in our DFT code (40 atoms): 519 s on 8 vCPUs (Intel Xeon).", "HSE06 band edges of the host in our DFT code (40 atoms): 272 s on 8 vCPUs (Intel Xeon).", "HSE06 relaxation, with a search for lower states, in our DFT code, 9 runs (80 atoms): 790 to 2,644 s each on 8 vCPUs (AMD EPYC, Intel Xeon).", "DD-RSH-CAM single point, with a search for lower states, in our DFT code (80 atoms): 790 s on 8 vCPUs (AMD EPYC).", "DD-RSH-CAM relaxation, with a search for lower states, in our DFT code, 9 runs (80 atoms): 965 to 7,717 s each on 8 vCPUs (AMD EPYC, Intel Xeon).", "DD-RSH-CAM band edges of the host in our DFT code (40 atoms): 105 s on 16 vCPUs (AMD EPYC).", "DD-RSH-CAM relaxation of the host's own cell in our DFT code (40 atoms): 431 s on 8 vCPUs (AMD EPYC).", "DD-RSH-CAM band edges of the host in our DFT code (40 atoms): 444 s on 8 vCPUs (Intel Xeon).", "HSE06 single point, with a search for lower states, in our DFT code (80 atoms): 1,292 s on 8 vCPUs (Intel Xeon).", "HSE06 single point of a reference in our DFT code, 2 runs (1 to 2 atoms): 18 to 57 s each on 8 vCPUs (AMD EPYC).", "r²SCAN single point, with a search for lower states, in our DFT code, 5 runs (80 atoms): 80 to 200 s each on 8 vCPUs (AMD EPYC, Intel Xeon).", "r²SCAN single point of a reference in our DFT code, 2 runs (1 to 2 atoms): 4 to 6 s each on 8 vCPUs (AMD EPYC)."]}